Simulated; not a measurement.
{"formula": "CoS2", "space_group": "Pa-3", "property": "relaxed structure and ground state", "method": {"name": "rev-vdW-DF2", "program": "VASP 6.6.1", "in_general": "The crystal is relaxed with density functional theory in VASP, a plane-wave PAW code, using rev-vdW-DF2, a nonlocal van der Waals functional, with spin. DFT starts from a learned potential's guess (PET-MAD or PET-OMat) where that lies near the starting structure, and from the starting structure too where the guess goes far. A few collinear magnetic orders are tried wherever a moment survives, and the relaxation keeps the starting symmetry unless such an order lowers it. All this is at 0 K, for perfectly ordered crystals, without zero-point energy, spin–orbit coupling or a Hubbard U. VASP gives the energies, forces and stresses, and our own optimiser moves the atoms and the cell, with the stress corrected for the finite cutoff.", "caveats": ["This functional's exchange is a GGA's, which makes a magnetic insulator's gap far too narrow, or closes it. In our test rev-vdW-DF2 gave NiCl₂ 1.0 eV, where HSE06 gave 4.2.", "The ground state's runs didn't search the filling of the open d or f shell, so a state of lower energy, perhaps with a gap, may have been missed."]}, "notes": ["This functional's exchange is a GGA's, which makes a magnetic insulator's gap far too narrow, or closes it. In our test rev-vdW-DF2 gave NiCl₂ 1.0 eV, where HSE06 gave 4.2."], "structure": {"cell": {"a": 5.48}, "sites": [["Co", "4a", 0, 0, 0], ["S", "8c", 0.3859, 0.3859, 0.3859]], "relaxed_in": "rev-vdW-DF2", "starting_structure": "a measured one from the Crystallography Open Database", "before_relaxation": {"space_group": "Pa-3", "cell": {"a": 5.538}, "sites": [["Co", "4a", 0, 0, 0], ["S", "8c", 0.3899, 0.3899, 0.3899]]}}, "values": {"volume_Å3_per_atom": 13.71, "density_g_per_cm3": 4.97, "formation_energy_eV_per_atom": -0.48, "band_gap_eV": 0.0, "magnetic_order": "ferromagnetic", "net_spin_moment_μB_per_formula_unit": 0.98, "largest_atomic_spin_moment_μB": 0.86}, "measured": ["Measured at an unlisted temperature: a = 5.538 Å (Nowack et al., Acta Crystallographica B, 1991; COD 9007682). The relaxed volume is 3.1% smaller. In the measured cell, the relaxed fractional coordinates put every atom within 0.04 Å of its measured place. One S atom's nearest S in the measured crystal lies at 2.11 Å, and in the relaxed one those two lie 2.17 Å apart. Either the calculation or the measurement may be at fault, since published coordinates are often much less sure than the cell."], "notes_on_the_results": {"notes": ["Relaxed CoS₂: space group Pa-3, 12 atoms in the primitive cell, 13.71 Å³ per atom, 4.97 g/cm³", "Neighbours: Co has 6 S at 2.29 Å [CoS₆ octahedron, angles 86 to 94°]. S has 1 S at 2.17 Å and 3 Co at 2.29 Å. The shortest Co–Co distance is 3.88 Å.", "Formation energy: −0.480 eV per atom, from ferromagnetic hcp Co (space group P6_3/mmc) and orthorhombic S₈ (space group Fddd).", "Magnetism: ferromagnetic, with a net moment of 0.98 μB per formula unit (μ₀M = 0.278 T). The moments within atomic spheres, whose radii are about 0.4 of each atom's shortest bond and so grow with it, are Co 0.86, S 0.04 μB.", "This is the lowest state found from 13 collinear starts. On the structure relaxed from parallel spins, rougher runs with fewer k-points give the states these energies in meV per Co, by the share of Co–Co pairs that are opposed: parallel, 0; 1/3 at 3.88 Å and 1/3 at 5.48 Å (0.7 μB on Co), +21; 1/4 at 3.88 Å and half at 5.48 Å (0.7 μB on Co), +25; half at 3.88 Å and 2/3 at 5.48 Å (0.5 μB on Co), +38. With each relaxed and with the full k-points, the best other state, which has no moments, lies 25 meV per Co higher. An order that turns over less often, as with two layers up and two down, or unevenly, as with one spin in four, lies closer to parallel spins, at +21 meV per Co with the full k-points, but isn't counted as the best other state. The list leaves out further states, from +41 up.", "Band gap (rev-vdW-DF2): none, so it is a metal. The density of states at the Fermi level, averaged over about 0.1 eV, is 0.40 per eV per atom. Its spin polarisation is 71%, in favour of the majority spin. It isn't a half-metal: the minority spin has a gap of 1.11 eV, but the Fermi level lies 0.20 eV above it."]}, "run_times": {"this_calculation": ["VASP, rev-vdW-DF2 single point, 9 runs (12 atoms): from 40 s (128 k-points, light settings) to 3.9 min (432 k-points, spin-polarised) on 16 vCPUs, summing to 16 min.", "VASP, rev-vdW-DF2 single point, 9 runs (spin-polarised): from 2.0 min to 9.9 min (both of those: 24 atoms, 64 k-points, light settings) on 32 vCPUs, summing to 49 min.", "The learned potential PET-OMat, finite-difference Hessian to precondition DFT's relaxation, 8 runs: from 7 s (12 atoms) to 11 s (24 atoms) on 4 vCPUs (AMD EPYC), summing to 74 s.", "VASP, rev-vdW-DF2 relaxation, 7 runs (12 atoms): from 5.3 min (128 k-points, spin-polarised, 4 steps) to 15 min (128 k-points, spin-polarised, 6 steps) on 16 vCPUs, summing to 68 min.", "VASP, rev-vdW-DF2 relaxation (24 atoms, 64 k-points, spin-polarised, 5 steps): 19 min on 32 vCPUs (AMD EPYC).", "VASP, rev-vdW-DF2 single point with band energies (12 atoms, 432 k-points, bands at 78 k-points, spin-polarised): 5.5 min on 16 vCPUs (AMD EPYC).", "Together these used 60 vCPU-hours."]}}